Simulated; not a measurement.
{"formula": "Ra2SnTe2S2", "space_group": "P2_1/m", "property": "Mössbauer parameters", "of": {"nucleus": "119Sn"}, "method": {"name": "r²SCAN+rVV10", "program": "dft", "known_error": "In our tests its isomer shifts missed 27 measured ones by 0.12 mm/s on average, and its splittings were typically a quarter off, and too large for tin(II)."}, "notes": ["The parameters are for atoms at rest. Velocities are for the γ ray of 23.87 keV. The splitting has the sign of eQVzz, for the excited level's tabulated quadrupole moment Q of −132 mb (Stone, IAEA, INDC(NDS)-0833, 2021).", "The isomer shift is against CaSnO₃ or SnO₂, from the density at the nucleus by a straight line that is fitted to the measured shifts of 27 sites. How well it ranks similar crystals hasn't been tested.", "Spin–orbit coupling is left out, which can move the gradients at and beside Sn and Te. In our tests it moved some heavy elements' by next to nothing, and Bi's in Bi₂Se₃ by over half.", "The remaining notes are on the crystal's structure and ground state.", "Nearly all the compounds of Ra from which the hull is built are copies of like elements' compounds, so a missing competing phase is likelier than usual.", "The gap in r²SCAN+rVV10 is typically 20 to 30% too narrow, by our tests.", "With spin–orbit coupling a gap in r²SCAN+rVV10 is usually too narrow, so it needn't be nearer the real one than the gap without."], "values": {"sites": {"Sn": {"isomer_shift_mm_per_s": 1.5, "quadrupole_splitting_mm_per_s": 0.17, "Vzz_1e21_V_per_m2": -1.87, "asymmetry": 0.68, "Vzz_axis": "at 49° to its shortest bond (to S)"}}}, "structure": {"cell": {"a": 7.672, "b": 7.25, "c": 9.325, "beta": 107.74}, "sites": [["Ra", "2e", 0.2136, 0.25, 0.0564], ["Ra", "2e", 0.2041, 0.25, 0.549], ["Sn", "2e", 0.771, 0.25, 0.1911], ["Te", "2e", 0.6097, 0.25, 0.4133], ["Te", "2e", 0.6, 0.25, 0.8897], ["S", "4f", 0.0129, 0.4982, 0.7548]], "relaxed_in": "r²SCAN+rVV10", "starting_structure": "a guess, made by putting other elements into a known structure and scaling its cell"}, "ground_state": {"method": "r²SCAN+rVV10", "program": "dft", "energy_above_hull_meV_per_atom": 0, "magnetic_order": "none"}, "notes_on_the_results": {"notes": ["By Löwdin's projections, Sn's valence shell holds 1.20 s and 2.17 p electrons, of which the p orbital along the axis of Vzz holds 0.73 electrons, and the two across it 0.72 each on average. These counts move charge from anions to cations, so they compare only between sites with like neighbours, and to about 0.03 electron. In our tests an imbalance of under 0.2 electron followed the gradient poorly. In a few test crystals an s electron was worth about +3.6 mm/s of shift, and a p electron −0.4."]}, "run_times": {"this_property": ["r²SCAN+rVV10 single point with electric field gradients (14 atoms, 90 k-points): 31 s on 16 vCPUs (Intel Xeon).", "r²SCAN+rVV10 single point (14 atoms, 90 k-points): 32 s on 16 vCPUs (Intel Xeon).", "Together these used 17 vCPU-minutes."]}}